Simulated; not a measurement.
{"formula": "SrAgO2", "space_group": "C2/m", "property": "spin–orbit splittings at the band edges", "method": {"name": "r²SCAN with spin–orbit coupling", "program": "dft", "known_error": "In our tests on 11 semiconductors with no atom heavier than tellurium, r²SCAN's split-off energies were typically 5% under the measured ones (in Carrier and Wei, arXiv:cond-mat/0403409), while its gaps are usually too narrow, and its spin splittings have had only one test against measurement (Sakano et al., arXiv:1205.3005)."}, "notes": ["The bands, and so the gap, were made self-consistent with spin–orbit coupling, with no atom moved.", "The crystal has an inversion, which with time reversal keeps every level twofold, so no band's spins are split.", "Coordinates of k are in the reciprocal axes of the conventional cell."], "values": {"r²SCAN_gap_without_the_coupling_eV": 0.83, "r²SCAN_gap_with_the_coupling_eV": 0.83, "valence_top_at": "near k = (0.06, 0.62, −0.47)", "conduction_bottom_at": "zone-boundary point k = (0.5, 0.5, −0.5)", "valence_spin_splitting_meV": 0, "valence_spin_splitting_coefficient_α_eV_Å": 0, "conduction_spin_splitting_meV": 0, "conduction_spin_splitting_coefficient_α_eV_Å": 0}, "structure": {"cell": {"a": 7.23, "b": 9.511, "c": 3.586, "beta": 90.76}, "sites": [["Ag", "2a", 0, 0, 0], ["Ag", "2b", 0, 0.5, 0], ["Sr", "4f", 0.25, 0.25, 0.5], ["O", "4g", 0, 0.2168, 0], ["O", "4i", 0.2488, 0, 0.2821]], "relaxed_in": "r²SCAN", "starting_structure": "a calculated one from the Materials Project"}, "ground_state": {"method": "r²SCAN", "program": "dft", "energy_above_hull_meV_per_atom": 14, "magnetic_order": "none"}, "notes_on_the_results": {"notes": ["Without the coupling, neither edge is a threefold level that lies clear of the other bands, so no split-off energy is given.", "The remaining notes are on the crystal's structure and ground state.", "The crystal lies 14 meV per atom above another structure of this formula, one built by analogy with a form of CaAgO₂, in space group P4/mmm.", "At its size, the gap in r²SCAN is typically 20 to 40% too narrow, by our tests, and can be under half the real one."]}, "run_times": {"this_property": ["r²SCAN+SOC single point with band energies (8 atoms, 120 k-points, with a search for the band edges over many further k-points): 17 s on 16 vCPUs (Intel Xeon)."]}}